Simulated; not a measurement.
{"formula": "Li2Ac3OsO9", "space_group": "P-3m1", "property": "magnetic ordering temperature, exchange couplings and magnons", "method": {"name": "r²SCAN linear response, with a classical Monte Carlo", "program": "The DFT code and UppASD 6.0.2"}, "notes": ["These values belong to the calculated collinear order, which may well not be the real one, and another order would have others.", "The spins are turned slightly, with all the electrons free to relax, and the energy is mapped on E = −Σ J e·e over pairs of unit vectors, so a positive J favours parallel spins.", "The Curie–Weiss temperature is much rougher than an ordering temperature, and can have the wrong sign where couplings compete.", "A coupling's neighbours are the number of such pairs that an atom of its first site has, on average.", "The values leave out spin–orbit coupling.", "The remaining notes are on the crystal's structure and ground state.", "Without a U, r²SCAN can turn an insulating oxide or halide with moments into a metal.", "The magnetic orders were compared without spin–orbit coupling, which is strong on Os, and can change which is lowest.", "r²SCAN can give a metal moments that are too large, or that the real one lacks, and can choose the wrong order."], "caution": "Some of these results are doubtful; see the notes after them.", "structure": {"cell": {"a": 5.61, "c": 6.922}, "sites": [["Li", "2d", "1/3", "2/3", 0.166], ["Ac", "1a", 0, 0, 0], ["Ac", "2d", "1/3", "2/3", 0.7288], ["Os", "1b", 0, 0, 0.5], ["O", "3e", 0.5, 0, 0], ["O", "6i", 0.157, 0.843, 0.3404]], "relaxed_in": "r²SCAN", "starting_structure": "a calculated one from the Alexandria database"}, "values": {"curie_temperature_K": 169, "mean_field_temperature_K": 255, "curie_weiss_temperature_K": 255, "model_keeps_the_order": true, "magnon_bandwidth_meV": 211, "spin_wave_stiffness_meV_Å2": 571, "exchange_stiffness_pJ_per_m": 1.2, "mean_spins_with_what_they_induce_μB": {"Os": 1.0}, "chief_couplings": [{"pair": "Os–Os", "distance_Å": 5.61, "neighbours": 6, "J_meV": 10.8}, {"pair": "Os–Os", "distance_Å": 6.92, "neighbours": 2, "J_meV": 1.3}, {"pair": "Os–Os", "distance_Å": 8.91, "neighbours": 12, "J_meV": 0.22}, {"pair": "Os–Os", "distance_Å": 9.72, "neighbours": 6, "J_meV": -0.8}]}, "ground_state": {"method": "r²SCAN", "program": "dft", "energy_above_hull_meV_per_atom": 47, "magnetic_order": "ferromagnetic"}, "notes_on_the_results": {"notes": ["An oxide or a halide without a gap is often a false metal, whose couplings can be far from the real crystal's.", "In this calculation it is a metal.", "All of one atom's couplings add up to: Os +65.9 meV. The model fades them out between 12 and 24 Å, and each sum is of the faded ones, though the chief couplings are given whole.", "In the model this order is stable against every small turn, so no spiral, canting or other order lies lower.", "Moments this small change their size as they turn, which the model leaves out, so the temperatures may be wrong by a factor of two or more.", "The magnons are from linear spin-wave theory without anisotropy. Their stiffness is the geometric mean of three principal values that run from 280 to 810 meV Å². The higher magnons would be broadened by the electrons' spin flips. The model holds these small moments at a fixed size, so its magnons may be far off.", "The response is on a k-mesh of 525 points, with a smearing of 0.1 eV.", "A metal's distant couplings converge slowly. In our test on 142 metals of up to 16 atoms, by the force theorem, a k-mesh 1.5 times as fine, with the couplings faded out by 36 Å, changed the mean-field temperature by a median 1%. It changed those stiffnesses and magnon speeds that we would give as values by a median 3%, and one in ten by over 14%, and it reversed the order's stability against small turns in 9 of the metals.", "The remaining notes are on the crystal's structure and ground state.", "The Os ions lie on a symmetry axis and, by a rough count from the net moment, may have their d level partly filled. Uniform strains that split it led to no clearly lower state, but no run started from a Jahn–Teller distortion that alternates from ion to ion. So r²SCAN could have missed a gap that needs such a distortion, or an order of the orbitals or charges."]}, "run_times": {"this_property": ["r²SCAN single point (15 atoms, 100 k-points, spin-polarised, light settings): 28 s on 4 vCPUs (Intel Xeon).", "r²SCAN single point with exchange couplings (15 atoms, 525 k-points, spin-polarised): 6.7 min on 8 vCPUs (Intel Xeon).", "UppASD, classical Heisenberg Monte Carlo temperature scan with the model's ground state and spin waves (1 spin and 153 couplings per cell, supercells of some thousands of spins): 2.1 min on 2 vCPUs (Intel Xeon).", "Together these used 59 vCPU-minutes."]}}